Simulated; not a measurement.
{"material": "amorphous Ti₄₉Ta₃₁Al₂₀ oxide", "nominal_atomic_percent": {"Al": 6.55, "O": 67.27, "Ta": 10.15, "Ti": 16.04}, "how_its_cells_were_made": "The learned potential PET-MAD-S 1.6 cooled 6 melts of about 100 atoms (starting temperature 3800 to 4200 K) at 84 to 93 K/ps, with its pressure corrected to DFT's, to 45% of their starting temperature, and then to 300 K in a few ps. VASP, in r²SCAN+rVV10 without spin, then relaxed each glass's atoms and volume at 0 K. Springs kept the hot anions from pairing. So fast a quench leaves more disorder than a real glass has, and the composition may really crystallise or unmix.", "cell": "Number 6 of 6. One cell's values scatter about the glass's.", "atoms_in_the_cell": {"Al": 7, "O": 70, "Ta": 11, "Ti": 16}, "structure": {"method": "A learned potential's quench, last relaxed in r²SCAN+rVV10 by our DFT code.", "cubic_cell_side_angstrom": 10.801, "positions_angstrom": {"Al": [[8.57, 6.98, 9.71], [9.28, 7.68, 1.84], [2.06, 7.82, 6.14], [0.55, 5.95, 8.57], [6.71, 6.94, 1.54], [7.11, 1.93, 9.27], [8.28, 4.76, 4.77]], "O": [[5.91, 2.27, 5.02], [7.74, 8.52, 9.44], [6.12, 7.84, 5.07], [5.77, 8.03, 0.42], [10.36, 7.1, 9.55], [6.64, 10.48, 3.6], [1.94, 0.04, 1.0], [6.39, 5.13, 1.11], [10.37, 2.75, 2.58], [7.21, 10.3, 0.76], [6.18, 2.92, 8.07], [5.46, 1.48, 9.91], [0.2, 1.76, 8.73], [1.88, 6.98, 7.76], [2.86, 2.09, 9.91], [1.0, 6.58, 5.19], [0.86, 2.71, 0.32], [10.48, 1.05, 4.74], [7.77, 4.09, 6.45], [4.1, 2.77, 6.81], [4.21, 9.77, 10.22], [9.94, 1.04, 0.16], [4.48, 0.79, 2.25], [8.63, 2.78, 8.61], [4.97, 5.35, 6.93], [9.42, 9.0, 4.56], [3.36, 8.97, 6.62], [9.65, 10.74, 6.84], [3.76, 0.49, 4.63], [8.71, 6.46, 4.97], [1.56, 9.76, 3.99], [4.01, 4.2, 9.32], [7.56, 0.24, 8.98], [10.03, 9.74, 9.03], [7.73, 8.02, 2.7], [1.69, 10.11, 9.18], [3.5, 8.93, 2.05], [10.27, 6.47, 2.56], [6.37, 4.95, 4.79], [3.37, 6.81, 5.2], [1.2, 5.08, 1.01], [7.37, 9.98, 6.09], [5.77, 3.25, 2.48], [1.75, 1.4, 2.98], [4.09, 7.4, 9.03], [5.41, 6.59, 2.83], [9.85, 0.15, 2.36], [1.96, 2.77, 5.33], [8.35, 4.5, 3.0], [8.28, 6.85, 0.62], [8.86, 7.99, 7.2], [0.52, 8.74, 6.31], [3.89, 4.78, 3.9], [1.98, 8.03, 10.7], [1.98, 5.35, 9.46], [7.99, 5.6, 8.81], [3.52, 3.59, 1.37], [9.79, 3.77, 5.12], [3.72, 0.6, 7.94], [10.22, 8.81, 0.89], [1.45, 0.35, 6.51], [1.07, 4.44, 3.61], [3.78, 6.06, 0.88], [5.83, 9.42, 8.17], [7.86, 2.33, 0.1], [9.36, 4.17, 0.7], [10.5, 4.36, 9.08], [2.43, 4.78, 6.8], [7.64, 1.82, 2.54], [10.25, 5.77, 7.14]], "Ta": [[8.28, 9.71, 7.74], [5.85, 3.73, 6.33], [3.73, 7.87, 0.47], [5.88, 1.45, 3.31], [9.84, 2.83, 10.12], [2.35, 3.93, 10.79], [2.85, 10.61, 2.88], [7.46, 9.02, 4.45], [3.46, 5.76, 8.2], [2.98, 1.33, 6.1], [2.24, 5.1, 4.95]], "Ti": [[0.38, 1.3, 1.73], [2.81, 0.26, 10.22], [0.19, 2.74, 4.38], [5.15, 6.39, 4.64], [8.46, 0.66, 1.29], [8.95, 4.53, 7.84], [4.4, 2.32, 8.76], [10.63, 4.81, 2.13], [4.71, 4.79, 2.13], [7.57, 3.73, 1.62], [6.37, 9.56, 10.12], [0.29, 0.18, 8.04], [0.04, 10.13, 5.08], [0.31, 8.71, 10.2], [4.08, 9.31, 8.16], [9.99, 7.21, 5.92]]}}, "density": {"method": "The volume that VASP's r²SCAN+rVV10 gave after the learned potential's quench.", "known_error": "It was 4% from the measured density (root mean square) in 45 oxide glasses and dense films.", "g_per_cm3": 5.36}, "thermal_conductivity": {"method": "Calculated by the harmonic theory of Allen and Feldman, in r²SCAN+rVV10 without spin, by our plane-wave PAW DFT code. That relaxed the cell's atoms again at its volume, to 0.003 eV/Å, and found its force constants by perturbation theory, at 500 eV and Γ. They were interpolated to 4×4×4 wavevectors, with the long-ranged forces of the Born charges. A mode's diffusivity sums its couplings to the others by the heat flux, and we gave that sum's delta function a Gaussian's standard deviation of 1.2 meV, which is four spacings of the lower half of the modes. The modes have Bose–Einstein statistics, and the structure is frozen at every temperature. Anharmonicity, the long free paths of sound waves, any electrons' heat and a film's interfaces are left out.", "known_error": "It usually reads low, and it failed its check on films. For about 55 bulk oxide glasses at room temperature, it gave a median 0.8 of the measured value, and 0.65 to 1.1 for eight in ten. About a quarter of those were measured as diffusivities, which we multiplied by our own heat capacities. For 19 oxide and nitride films the median was 0.8 too, but that range was 0.5 to 1.6, and it predicted the changes between one laboratory's films no better than assuming none. In–Zn and In–Ga–Zn oxides read 0.45 to 0.75, and no oxide of Hf or Zr could be checked. Other temperatures are nearly unchecked, and the cold values can be much lower still, as Si₃N₄'s was at 100 K.", "cautions": ["Some of these results are doubtful; see the notes after them."], "at_300_k_w_per_m_k": 0.901, "along_x_y_and_z_at_300_k_w_per_m_k": [0.94, 0.899, 0.865], "by_temperature_w_per_m_k": {"100 K": 0.401, "150 K": 0.583, "200 K": 0.721, "250 K": 0.824, "300 K": 0.901, "400 K": 1.0, "500 K": 1.06, "600 K": 1.1}, "notes_on_the_results": {"cautions": ["In this cell, some interpolated modes away from Γ are imaginary, and are left out."]}}, "dielectric_response": {"method": "Perturbation theory in r²SCAN+rVV10 by our DFT code, on a shifted 2×2×2 mesh, with the ions' part from the harmonic modes at Γ. One soft mode can dominate that part in a cell.", "known_error": "These weren't themselves checked against measurements. In 356 oxide cells both constants were a median 2% above those of a method in VASP, whose static constant erred by about 25% against measured oxides. That one was 1.6 to 1.8 times too high for five of nine films with much La or Zr, and only 0.4 to 0.6 of the four highest measured constants, those of Nb₂O₅, SrTa₂O₆, LaLuO₃ and a bismuth borate.", "electronic_dielectric_constant": 4.54, "static_dielectric_constant": 19.4, "mean_born_charges_e": {"Al": 3.34, "O": -2.42, "Ta": 6.31, "Ti": 4.79}}, "run_times": ["r²SCAN+rVV10 relaxation, perturbation theory with a field and Allen–Feldman sums in our DFT code (104 atoms): 565 s on 16 vCPUs (AMD EPYC)."]}